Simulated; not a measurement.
{"material": "amorphous Ge₃₈Sb₂₄Se₃₈", "family": "infrared chalcogenide glasses", "design": {"base": "Sb", "second": "Ge", "second_percent": 38, "third": "Se", "third_percent": 38, "fourth": null, "fourth_percent": 0}, "nominal_atomic_percent": {"Ge": 38.0, "Sb": 24.0, "Se": 38.0}, "method": "One cell of this glass, which learned potentials quenched from the melt and DFT then relaxed. One cell's values scatter about the glass's. The melts were cooled under a load, which was chosen to bring six trial glasses near their measured densities. So fast a quench leaves more disorder than a real glass has, and the composition may really crystallise or unmix. VASP then calculated the cells in r²SCAN+rVV10 at one k-point, without spin. A cell counts as relaxed if no force is over 0.15 eV/Å. A learned potential proposes how the ions follow a strain or a field, and directions in which it slides are pinned. That can leave one cell's modulus a fifth too high. The moduli are Voigt's averages, an upper bound. Neighbours are counted within 0.4 Å of the sum of their covalent radii but not across four-membered rings, and their means are over the atoms. The mean bond length averages each kind of bond's median. The formation energy is from the elements' crystals and molecules, whose runs had their own cutoff and k-meshes, with no correction. The electrons' responses are plain r²SCAN's. The spectrum is of independent electrons on a finer mesh, with the empty bands raised by HSE06's shift. Tauc's line is fitted where α is 100,000 to 400,000 per cm. The index is at 1550 nm, from that spectrum alone. The index leaves out the defects' absorption, below the Tauc gap or under 0.25 eV in r²SCAN. A nearly gapless cell's index can be a fifth from the others'.", "check_against_measurements": {"summary": "Against measurements on chalcogenide films and glasses, this method's mean error, and its root-mean-square error in a change, were: density 3% low and 4% (32 cases, and 1 with no value); Young's modulus 14% low and 20% (32 cases); index 7% high and 11% (18 cases); dielectric constant κ 4% high and 24% (8 cases, and 2 with no value); Tauc gap 22% low and 29% (27 cases). Over amorphous materials of all sorts, they were 1% high and 2% for 50 bond lengths, and 1% high and 13% for 53 coordination numbers. Between like materials the Tauc gap did no better than predicting no change. There were too few cases to judge dielectric constant κ. No formation energy or thermal conductivity was compared.", "properties": {"density": {"bar": "met", "least_change_taken_as_resolved": "10%"}, "Young's modulus": {"bar": "missed, with an error in a change of 20%, against a bar of 13% and 44% for predicting no change", "least_change_taken_as_resolved": "22%"}, "refractive index": {"bar": "missed, with an error in a change of 11%, against a bar of 3.5% and 22% for predicting no change", "least_change_taken_as_resolved": "13%"}, "mean bond length": {"bar": "missed, with an error in a change of 2.7% among films, against a bar of 2% and 22% for predicting no change", "least_change_taken_as_resolved": "4%"}, "mean coordination number": {"bar": "missed, with an error in a change of 13% (15% among films), against a bar of 10% and 69% for predicting no change", "least_change_taken_as_resolved": "17%"}}, "failed": {"Tauc gap, between like materials": "an error in a change of 29%, against a bar of 9% and 24% for predicting no change"}}, "atoms_in_the_cell": {"Ge": 38, "Sb": 24, "Se": 38}, "density_g_per_cm3": 5.291, "youngs_modulus_gpa": 38.548, "mean_coordination": 3.06, "mean_bond_length_angstrom": 2.599, "formation_energy_ev_per_atom": -0.04, "refractive_index": 4.452, "tauc_gap_ev": 0.657, "bulk_modulus_gpa": 26.702, "shear_modulus_gpa": 15.304, "hse06_gap_between_levels_at_gamma_ev": 0.641, "failures": ["It gave no response to a field. Its ε∞ was very uneven or far too large, as a level in the gap can make it, and is left out."], "structure_from_the_learned_potential": {"cubic_cell_side_angstrom": 13.948, "positions_angstrom": {"Ge": [[0.421, 10.239, 1.089], [11.088, 6.587, 7.961], [0.944, 12.526, 2.016], [9.864, 2.183, 1.442], [0.584, 6.609, 2.526], [3.996, 4.506, 4.975], [4.05, 6.839, 10.592], [6.867, 6.837, 6.383], [11.042, 4.392, 11.641], [8.984, 1.056, 11.261], [4.466, 12.01, 1.642], [7.143, 9.322, 11.515], [13.302, 13.06, 8.057], [9.77, 1.088, 6.136], [12.881, 1.838, 3.393], [12.885, 8.077, 8.673], [1.793, 12.884, 10.584], [13.473, 1.625, 10.569], [13.332, 5.067, 10.964], [5.011, 13.383, 7.381], [5.864, 2.957, 5.534], [6.943, 1.773, 8.647], [1.287, 2.721, 3.669], [4.154, 10.081, 0.064], [8.339, 11.185, 10.191], [12.274, 12.434, 11.403], [7.286, 9.994, 2.755], [11.717, 10.123, 7.674], [7.342, 7.987, 13.612], [4.46, 6.284, 6.619], [7.908, 11.521, 5.884], [5.944, 12.854, 5.149], [11.598, 7.567, 3.145], [6.585, 13.03, 12.872], [10.783, 11.123, 1.112], [5.478, 2.588, 11.797], [7.742, 4.452, 6.471], [1.81, 4.503, 2.087]], "Sb": [[1.447, 12.282, 4.619], [6.524, 7.33, 9.9], [12.43, 13.562, 1.998], [8.941, 6.075, 2.886], [6.019, 13.48, 9.918], [7.797, 5.268, 13.164], [10.426, 7.974, 11.737], [2.636, 9.042, 10.106], [2.852, 0.126, 0.939], [6.411, 1.121, 3.628], [0.586, 9.541, 4.861], [9.396, 5.877, 9.973], [12.214, 12.433, 4.679], [11.81, 4.392, 6.725], [1.582, 3.772, 11.788], [4.603, 9.964, 8.191], [4.287, 11.095, 4.107], [13.305, 7.715, 11.258], [9.497, 3.056, 8.009], [3.173, 5.138, 8.753], [3.244, 8.599, 6.069], [3.097, 5.983, 12.91], [7.787, 9.204, 7.511], [1.443, 7.385, 8.051]], "Se": [[9.226, 12.977, 7.303], [3.042, 12.068, 7.692], [12.465, 10.446, 13.449], [13.502, 4.081, 8.77], [13.892, 11.29, 9.819], [10.84, 2.178, 12.61], [10.389, 5.731, 13.563], [5.082, 10.576, 11.848], [10.172, 8.325, 6.475], [12.236, 1.128, 5.692], [7.266, 1.63, 13.107], [9.213, 10.893, 4.023], [5.241, 8.091, 0.855], [4.671, 1.889, 7.383], [6.815, 7.135, 3.966], [9.469, 4.443, 4.815], [7.859, 3.946, 1.584], [0.222, 13.838, 12.372], [11.685, 3.596, 2.359], [12.836, 7.076, 1.011], [1.87, 3.654, 5.755], [6.823, 12.345, 1.371], [4.059, 5.056, 2.637], [11.601, 0.319, 9.462], [9.042, 0.876, 3.84], [1.17, 0.702, 8.855], [4.814, 4.096, 13.526], [3.108, 1.138, 3.36], [0.972, 3.16, 0.302], [1.955, 9.561, 13.246], [8.986, 8.981, 1.166], [10.574, 10.141, 9.933], [9.023, 12.589, 12.281], [1.944, 8.644, 2.787], [13.351, 6.473, 4.574], [12.396, 10.03, 3.06], [6.403, 3.762, 9.988], [4.026, 0.846, 11.063]]}}, "structure_relaxed_by_dft": {"cubic_cell_side_angstrom": 13.967, "positions_angstrom": {"Ge": [[0.419, 10.397, 1.108], [10.987, 6.717, 7.96], [0.935, 12.615, 2.089], [9.841, 2.194, 1.444], [0.407, 6.669, 2.516], [3.939, 4.626, 5.066], [4.134, 6.745, 10.541], [6.782, 6.782, 6.387], [10.784, 3.953, 11.597], [9.245, 1.066, 11.454], [4.486, 12.035, 1.558], [7.176, 9.479, 11.572], [13.386, 13.208, 8.084], [9.86, 1.001, 6.277], [12.849, 1.838, 3.439], [12.99, 7.918, 8.755], [1.867, 12.954, 10.608], [13.482, 1.658, 10.605], [13.12, 4.836, 11.117], [5.042, 13.455, 7.449], [5.833, 3.018, 5.516], [6.915, 1.777, 8.652], [1.238, 2.744, 3.65], [4.126, 10.077, 0.019], [8.454, 11.292, 10.252], [12.385, 12.352, 11.458], [7.184, 9.853, 2.711], [12.083, 10.169, 7.964], [7.315, 7.971, 13.566], [4.266, 6.488, 6.727], [8.035, 11.429, 5.878], [6.116, 12.876, 5.272], [11.478, 7.671, 3.128], [6.711, 13.105, 12.91], [10.708, 11.139, 1.073], [5.484, 2.576, 11.876], [7.76, 4.433, 6.474], [1.675, 4.586, 2.1]], "Sb": [[1.087, 12.355, 4.761], [6.533, 7.679, 9.726], [12.401, 13.596, 2.025], [8.951, 6.069, 2.89], [6.095, 13.457, 9.972], [7.788, 5.237, 13.112], [10.435, 7.901, 11.801], [2.607, 8.837, 9.761], [2.821, 0.165, 0.895], [6.564, 1.063, 3.73], [1.169, 9.431, 5.213], [9.134, 6.146, 9.895], [12.107, 12.3, 4.608], [11.754, 4.418, 6.852], [1.517, 3.735, 11.797], [4.594, 10.085, 8.028], [4.065, 11.698, 4.151], [13.242, 7.51, 11.322], [9.509, 3.046, 8.091], [3.172, 5.003, 8.796], [4.053, 9.023, 5.383], [3.072, 5.927, 12.871], [8.094, 9.037, 7.388], [1.421, 7.124, 7.749]], "Se": [[9.41, 12.848, 7.369], [3.017, 12.196, 7.674], [12.525, 10.52, 13.442], [13.477, 4.024, 8.839], [0.026, 11.291, 9.744], [11.024, 1.869, 13.056], [10.371, 5.578, 13.474], [5.022, 10.626, 11.82], [10.417, 8.43, 6.29], [12.308, 1.092, 5.754], [7.317, 1.674, 13.183], [9.15, 10.819, 3.898], [5.191, 8.033, 0.738], [4.646, 1.915, 7.395], [6.776, 7.029, 3.957], [9.465, 4.405, 4.801], [7.816, 4.043, 1.536], [0.303, 13.779, 12.411], [11.681, 3.6, 2.361], [12.712, 7.131, 0.969], [1.843, 3.603, 5.768], [6.877, 12.332, 1.35], [3.865, 5.316, 2.741], [11.584, 0.331, 9.506], [9.161, 0.867, 3.975], [1.231, 0.812, 8.944], [4.76, 4.042, 13.626], [3.094, 1.221, 3.306], [0.936, 3.147, 0.32], [1.907, 9.671, 13.247], [8.95, 8.89, 1.178], [10.662, 10.106, 10.036], [9.147, 12.585, 12.362], [1.772, 8.784, 2.697], [13.236, 6.619, 4.581], [12.296, 10.121, 2.838], [6.378, 3.743, 10.032], [4.1, 0.745, 11.191]]}}, "run_times": ["melt and quench on a learned NEP in LAMMPS, and an anneal on PET-MAD-S 1.6, 6 runs (100 atoms): 1,256 to 1,681 s each on 4 vCPUs (AMD EPYC).", "r²SCAN+rVV10 relaxation in VASP, 6 runs (100 atoms): 666 to 1,062 s each on 16 vCPUs (AMD EPYC, Intel Xeon).", "r²SCAN response to a field in VASP, 4 runs (100 atoms): 1,092 to 3,518 s each on 16 vCPUs (AMD EPYC, Intel Xeon).", "r²SCAN+rVV10 force constants in VASP, 4 runs (100 atoms): 456 to 1,213 s each on 16 vCPUs (AMD EPYC, Intel Xeon).", "r²SCAN+rVV10 elastic constants in VASP, 6 runs (100 atoms): 649 to 1,592 s each on 16 vCPUs (AMD EPYC, Intel Xeon).", "HSE06 levels in VASP, 4 runs (100 atoms): 176 to 429 s each on 16 vCPUs (AMD EPYC).", "r²SCAN optical spectrum in VASP, 4 runs (100 atoms): 357 to 539 s each on 16 vCPUs (AMD EPYC, Intel Xeon)."]}